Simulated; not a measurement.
{"formula": "TiMnSi2", "space_group": "Pbam", "property": "orbital make-up of the electronic states", "method": {"name": "r²SCAN, with Löwdin's projections of the states", "program": "our DFT code", "known_error": "In our tests on 61 crystals, our DFT code and VASP agreed within 0.05 eV on a centre and 1 point on a share nine times in ten, but another choice of orbitals often changes a share by 10 to 60% of itself, and typically moves a centre by 0.1 eV, or by 0.3 for an early metal's d and 0.7 for a metal's p."}, "notes": ["Our DFT code projects the states on free atoms' orbitals, made orthogonal by Löwdin's method, and our own script averages over energy, so counts and shares are approximate.", "A shell's centre is the mean energy of the middle 80% of its filled states, over all its element's atoms, and its marks are the means around their 10% and 90% points. Its count includes its share of the bonds, so a formally empty shell has one too.", "Energies are from the Fermi level, and states are counted down to −12 eV, or −17 for Ti 3d and Si 3p. A shell may have gaps between its marks, so its centre is a mean and needn't be a level. Weight in a distant band can pull a mark far out, and the centre too.", "Densities of states are of both spins, and are converged to about 5%, except beside narrow peaks and in dips. Those at the Fermi level are averaged over about 0.1 eV, so beside a steep edge they take in its tail.", "The rest of the states lies in shells that aren't named, such as most elements' outer s, or in no orbital, as between the atoms. Most metals' empty p shells aren't projected on, so their neighbours' counts and shares take in part of that weight.", "The remaining notes are on the crystal's structure and ground state.", "r²SCAN can give a metal moments that are too large, or that the real one lacks, and can choose the wrong order."], "structure": {"cell": {"a": 8.632, "b": 9.464, "c": 7.739}, "sites": [["Ti", "4g", 0.1683, 0.1802, 0], ["Ti", "8i", 0.1712, 0.4538, 0.2407], ["Mn", "4e", 0, 0, 0.2433], ["Mn", "8i", 0.0847, 0.7481, 0.2469], ["Si", "4g", 0.0385, 0.6198, 0], ["Si", "4g", 0.1292, 0.8972, 0], ["Si", "4h", 0.0411, 0.6232, 0.5], ["Si", "4h", 0.1223, 0.902, 0.5], ["Si", "8i", 0.1677, 0.1824, 0.3475]], "relaxed_in": "r²SCAN", "starting_structure": "a calculated one from the Materials Project"}, "values": {"filled_shells": {"Ti 3d": {"electrons_per_atom": 3.0, "centre_eV": -2.15, "lower_mark_eV": -5.8, "upper_mark_eV": -0.4}, "Mn 3d": {"electrons_per_atom": 6.1, "centre_eV": -2.24, "lower_mark_eV": -4.7, "upper_mark_eV": -0.6}, "Si 3p": {"electrons_per_atom": 2.9, "centre_eV": -4.05, "lower_mark_eV": -8.5, "upper_mark_eV": -1.4}}, "states_at_the_fermi_level_per_eV_per_atom": 0.31, "mean_states_per_eV_per_atom_in_ranges_from_the_fermi_level": {"−1.5 to 0 eV": 0.66, "−0.3 to 0 eV": 0.43, "0 to 0.3 eV": 0.45, "0 to 1.5 eV": 0.66}, "shares_at_the_fermi_level_percent": {"Ti 3d": 41, "Mn 3d": 40, "Si 3p": 12, "the rest": 7}, "states_at_the_fermi_level_per_eV_per_atom_of_its_element": {"Ti 3d": 0.51, "Mn 3d": 0.5, "Si 3p": 0.073}}, "ground_state": {"method": "r²SCAN", "program": "our DFT code", "energy_above_hull_meV_per_atom": 0, "magnetic_order": "antiferromagnetic"}, "notes_on_the_results": {"notes": ["Within 1.5 eV of the Fermi level the density of states, per eV and atom and averaged over about 0.1 eV, is highest (1.01) at the upper end of that range. Within 1.5 eV of the Fermi level it is lowest (0.31) at the Fermi level."]}, "run_times": {"this_property": ["Our DFT code, r²SCAN single point with density of states (48 atoms, 80 k-points, 504-point k-mesh for the density of states, spin-polarised): 28 min on 16 vCPUs (AMD EPYC)."]}}